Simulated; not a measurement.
{"what": "The passage of one Ni atom through monolayer 1T-TiS₂ with one S vacancy in the upper face.", "series": ["Metals through monolayer 1T-TiS₂ with one S vacancy in the upper face (the metal changes)", "Ni through openings in monolayer 1T-TiS₂ (the opening changes)", "Ni through sheets with one chalcogen vacancy in the upper face (the sheet changes)"], "method": "Plane-wave PAW DFT in our DFT code, with a smooth cutoff about 480 eV, Gaussian smearing of 0.05 eV, a dipole correction and a search for lower electronic states at each minimum and top. Structures, and every value that names no other method, are from r²SCAN+rVV10 on a shifted 2×2 k-mesh, at its own lattice constant. The values of HSE06+rVV10, rev-vdW-DF2, RPBE are single points at those structures, and not their own minima or saddles. HSE06's rVV10 has our DFT code's own fitted damping. RPBE has no dispersion. Each value under energies includes the change that r²SCAN+rVV10 gave on a shifted 4×4 k-mesh. The periodic cell is neutral, with one guest, and the sheet free-standing, with no substrate, metal film or field. Energies are static, with no zero-point or thermal terms, and with collinear spin and no spin–orbit coupling.", "search": "The learned potential PET-MAD-S 1.6 proposed the structures: it dropped the atom on up to ten spots of each face (or of one, where they're alike) and put it at 16 random places in the sheet, all within 2.6 Å of the defect's middle, and relaxed 13 ways through, of which 2 had their minima relaxed in DFT. The minima and tops given here were then relaxed in r²SCAN+rVV10, with every atom free and the cell fixed, the tops by a climbing elastic band. The atom was also dropped into the widest channel, and straight over the potential's best landing, in r²SCAN+rVV10 itself. The path is the lowest over all those hops, which may be joined through copies by symmetry. Hops that looked far lower than the highest weren't climbed. No path was tried on which the atom stays behind in place of one of the sheet's, so a lower route may exist.", "lab_check": "The barriers are unchecked, as we found no measured one for a metal's passage through a known opening. Against related measurements, mostly on supported sheets or bulk crystals, r²SCAN+rVV10 missed two of our marks. Taking a top under the free atom's energy plus 0.3 eV as passable, it gave 4 of 5 reported outcomes (3 of them inferred with DFT's help), but not the only one that was blocked, Au at bilayer silica. For K on graphene it gave a binding 46% (0.46 eV) stronger, and a height just over 7% lower, than those on graphite, against marks of 25% and 7%. It met our marks on 6 bond lengths in graphene's holes (1.2% off on average; 4 are EXAFS fits of N-doped carbon powders) and on adatoms' sites and magnetism (5 of 6 right, but not Co's site).", "known_errors": "The search can miss a lower path or minimum. A second one, with other random starts and twice the effort, moved 5 of 58 random cases' barriers by over 0.1 eV: one down by 0.4 eV (53%), and four up by 8 to 14%. Another learned potential led DFT to a barrier over 0.1 eV lower in 2 of 27 (by 4 to 5%), and to such a deeper minimum in 1 of 28 (by 7% of its binding). Cells about twice as large moved 10 barriers by 0.05 eV on average (1.5% of their mean, but 45% of the smallest), and their binding energies by up to 7%, though the cases that depend most on the k-mesh weren't among them. In 4 cases VASP, on the same structures, differed by up to 0.02 eV in the barrier (at most 8%) and up to 0.13 eV in the binding energy (29% of that one).", "definitions": "A minimum counts if the guest has pulled none of the sheet's atoms from its place and lies within 3.4 Å of the defect's axis, or else only where no other was found. A landing is the lowest such one that an atom dropped from that side relaxed into, which can lie within the sheet, or at which the proposed paths stopped at over 1.9 Å from the middle on that side, if the way from there has the same top. A barrier is the path's top over that landing, so it leaves out the energy to get away again afterwards. The binding energy is the free atom's and the empty sheet's, less that of the deepest minimum that counts, which needn't lie on the path. A height is over the sheet's middle plane, as that lies about the atom. The solid metal is fcc Ni.", "empty_sheet": {"cell": "Ti16S31", "unstrained_lattice_constant_A": 3.411, "faces_are_alike": false, "widest_straight_channel_radius_to_the_nuclei_A": 1.9, "cell_moment_muB": {"r²SCAN+rVV10": 1.98, "HSE06+rVV10": 2.0, "rev-vdW-DF2": 1.12, "RPBE": 1.4}, "work_function_of_the_upper_face_eV": 5.68, "about": "This is the lowest form that was found from starts near the plain cut. One whose atoms have hopped to other sites could be lower.", "largest_move_as_the_opening_relaxed_A": 0.4}, "free_atom_moment_muB": {"r²SCAN+rVV10": 2.0, "HSE06+rVV10": 2.0, "rev-vdW-DF2": 2.0, "RPBE": 2.0}, "energies": {"barrier_from_above_eV": {"r²SCAN+rVV10": 1.25, "HSE06+rVV10": 1.31, "rev-vdW-DF2": 1.15, "RPBE": 1.1}, "barrier_from_below_eV": {"r²SCAN+rVV10": 1.83, "HSE06+rVV10": 1.71, "rev-vdW-DF2": 1.66, "RPBE": 1.67}, "binding_energy_eV": {"r²SCAN+rVV10": 4.67, "HSE06+rVV10": 3.5, "rev-vdW-DF2": 4.84, "RPBE": 4.04}, "top_over_the_free_atom_eV": {"r²SCAN+rVV10": -2.84, "HSE06+rVV10": -1.79, "rev-vdW-DF2": -3.17, "RPBE": -2.38}, "deepest_minimum_over_the_solid_metal_eV": {"r²SCAN+rVV10": 0.17}, "top_over_the_solid_metal_eV": {"r²SCAN+rVV10": 2.01}, "deepest_minimum_over_an_adatom_on_the_perfect_sheet_eV": {"r²SCAN+rVV10": -0.05, "HSE06+rVV10": 0.03, "rev-vdW-DF2": -0.06, "RPBE": -0.05}, "top_over_an_adatom_on_the_perfect_sheet_eV": {"r²SCAN+rVV10": 1.79, "HSE06+rVV10": 1.74, "rev-vdW-DF2": 1.6, "RPBE": 1.62}}, "agreement": {"barrier_from_above": "The 4 functionals span 0.21 eV (17% of r²SCAN+rVV10's value), and agree on the sign.", "binding_energy": "The 4 functionals span 1.34 eV (29% of r²SCAN+rVV10's value), and agree on the sign.", "top_over_the_free_atom": "The 4 functionals span 1.38 eV (49% of r²SCAN+rVV10's value), and agree on the sign."}, "rates": {"about": "log₁₀ of the passages a second of an atom at the upper landing, by Arrhenius's law with an assumed, and not calculated, attempt frequency of 10¹³ per second. It leaves out getting away on the far side, and the atom's leaving by easier ways.", "at_100_C": {"r²SCAN+rVV10": -3.9, "HSE06+rVV10": -4.7, "rev-vdW-DF2": -2.5, "RPBE": -1.9, "spread_in_decades": 2.8}, "at_400_C": {"r²SCAN+rVV10": 3.6, "HSE06+rVV10": 3.2, "rev-vdW-DF2": 4.4, "RPBE": 4.8, "spread_in_decades": 1.6}}, "landing_from_above": {"height_A": 0.91, "nearest_neighbours_A": {"S": [2.13, 2.13, 2.16], "Ti": [2.49, 2.56, 2.56]}, "guest_hirshfeld_moment_muB": 0.05, "guest_bader_charge_e": 0.16, "largest_move_of_a_sheet_atom_A": 0.24, "cell_moment_muB": {"r²SCAN+rVV10": 1.3, "HSE06+rVV10": 2.0, "rev-vdW-DF2": 1.11, "RPBE": 1.19}, "about_the_moments": "On the finer k-mesh r²SCAN+rVV10 gives the cell 1.76 μB, so these moments, and the splitting of any levels, come partly from the coarser one.", "work_function_of_the_upper_face_eV": 5.53}, "landing_from_below": {"height_A": -1.39, "nearest_neighbours_A": {"S": [2.09, 2.09, 2.09], "Ti": [2.56, 2.6, 2.6]}, "guest_hirshfeld_moment_muB": 0.01, "guest_bader_charge_e": 0.13, "largest_move_of_a_sheet_atom_A": 0.26, "cell_moment_muB": {"r²SCAN+rVV10": 1.08, "HSE06+rVV10": 2.0, "rev-vdW-DF2": 0.97, "RPBE": 1.02}, "about_the_moments": "On the finer k-mesh r²SCAN+rVV10 gives the cell 1.66 μB, so these moments, and the splitting of any levels, come partly from the coarser one.", "work_function_of_the_upper_face_eV": 5.64}, "top_of_the_path": {"height_A": -0.08, "nearest_neighbours_A": {"S": [2.14, 2.19, 2.2], "Ti": [2.45, 2.49, 2.63]}, "guest_hirshfeld_moment_muB": 0.01, "guest_bader_charge_e": 0.22, "sheet_bonds_opened": ["S–Ti from 2.39 to 4.30 Å"], "sheet_bonds_made": ["S–Ti from 4.01 to 2.76 Å"], "largest_move_of_a_sheet_atom_A": 1.41, "cell_moment_muB": {"r²SCAN+rVV10": 2.0, "HSE06+rVV10": 2.0, "rev-vdW-DF2": 1.43, "RPBE": 1.83}, "work_function_of_the_upper_face_eV": 5.58, "energy_of_bending_the_sheet_alone_eV": 2.17}, "path": {"about": "From above to below, in r²SCAN+rVV10, without the finer mesh. Energies count from the landing from above, and the images' include the smearing's entropy.", "steps": [{"minimum_eV": 0.0, "height_A": 0.91, "nearest_neighbours_A": {"S": [2.13, 2.13, 2.16], "Ti": [2.49, 2.56, 2.56]}}, {"hop": "climbed", "top_eV": 1.14, "images_height_A": [0.91, 1.6, 1.71, 2.02, 1.72, 1.58, 0.9], "images_eV": [0.0, 0.47, 1.15, 0.82, 1.13, 0.52, 0.0], "images_cell_moment_muB": [1.3, 1.0, 1.0, 0.8, 1.0, 0.1, 1.3], "its_dips_relaxed": [{"minimum_eV": 0.71, "height_A": 2.19, "nearest_neighbours_A": {"S": [2.07, 2.07], "Ti": [2.33]}}]}, {"minimum_eV": 0.0, "height_A": 0.9, "nearest_neighbours_A": {"S": [2.13, 2.13, 2.16], "Ti": [2.49, 2.56, 2.56]}}, {"hop": "climbed", "top_eV": 1.16, "images_height_A": [0.9, 0.83, 0.54, 0.63, 0.77, 0.93, 1.03], "images_eV": [0.0, 0.42, 1.16, 0.98, 0.74, 0.38, 0.09], "images_cell_moment_muB": [1.3, 2.0, 2.0, 2.0, 2.0, 2.0, 2.0]}, {"minimum_eV": 0.09, "height_A": 1.03, "nearest_neighbours_A": {"S": [2.1, 2.16, 2.21, 2.31], "Ti": [2.4, 2.46, 2.48]}}, {"hop": "climbed", "top_eV": 1.25, "images_height_A": [1.03, 0.86, 0.69, -0.08, -0.9, -1.8, -1.91, -1.39, -1.39], "images_eV": [0.09, 0.59, 0.89, 1.26, 1.18, 0.87, 0.76, 0.36, -0.59], "images_cell_moment_muB": [2.0, 2.0, 2.0, 2.0, 2.0, 2.0, 2.0, 2.0, 1.9]}, {"minimum_eV": -0.59, "height_A": -1.39, "nearest_neighbours_A": {"S": [2.09, 2.09, 2.09], "Ti": [2.56, 2.6, 2.6]}}], "crosses_this_far_from_the_axis_A": 1.7, "higher_paths_tops_eV": [1.6]}, "structures": {"about": "Cartesian positions in Å, from r²SCAN+rVV10, of the guest and of 24 of the sheet's atoms about its way.", "cell": [[13.645, 0.0, 0.0], [-6.822, 11.817, 0.0], [0.0, 0.0, 17.0]], "empty": ["Ti -1.99 1.11 -0.25", "S -1.68 -0.97 -1.39", "Ti -3.43 4.00 0.07", "S -1.72 2.87 1.35", "S -3.55 2.06 -1.51", "Ti -0.02 -2.27 -0.25", "S 1.62 -2.92 1.35", "S 0.01 -4.10 -1.51", "Ti 2.00 1.15 -0.21", "S 3.35 0.04 1.37", "S 1.65 -0.95 -1.35", "Ti 0.01 3.92 -0.02", "S 1.71 2.89 1.37", "S 0.00 1.90 -1.35", "Ti 3.41 -1.94 -0.01", "S 3.56 2.05 -1.51", "S -5.10 -2.95 1.43", "Ti -5.21 0.97 0.05", "S -3.34 0.03 1.36", "S -5.14 -0.99 -1.39", "Ti -1.76 -4.99 0.05", "Ti -3.42 -1.97 0.00", "S -1.64 -2.91 1.36", "S -3.42 -3.96 -1.38"], "landing_from_above": ["Ni 0.00 1.90 1.01", "Ti -2.07 1.02 -0.22", "S -1.70 -0.99 -1.42", "Ti -3.45 3.95 0.09", "S -1.83 2.89 1.45", "S -3.58 2.08 -1.50", "Ti 0.00 -2.25 -0.26", "S 1.62 -2.90 1.34", "S 0.00 -4.08 -1.51", "Ti 2.07 1.03 -0.21", "S 3.40 -0.02 1.39", "S 1.71 -0.99 -1.42", "Ti -0.01 4.15 -0.05", "S 1.83 2.89 1.45", "S 0.00 1.84 -1.15", "Ti 3.42 -1.96 -0.02", "S 3.58 2.08 -1.50", "S -5.11 -2.94 1.42", "Ti -5.24 0.98 0.02", "S -3.40 -0.02 1.39", "S -5.14 -0.99 -1.42", "Ti -1.76 -4.99 0.06", "Ti -3.44 -1.96 -0.03", "S -1.63 -2.90 1.33", "S -3.41 -3.97 -1.40"], "landing_from_below": ["Ni 0.01 0.01 -1.51", "Ti -1.96 1.16 -0.26", "S -1.80 -1.04 -1.49", "Ti -3.45 4.03 0.05", "S -1.70 2.86 1.35", "S -3.56 2.05 -1.52", "Ti 0.03 -2.27 -0.27", "S 1.63 -2.90 1.35", "S -0.01 -4.11 -1.53", "Ti 1.95 1.12 -0.26", "S 3.33 0.05 1.34", "S 1.81 -1.05 -1.51", "Ti -0.02 3.96 0.02", "S 1.71 2.85 1.34", "S 0.00 2.10 -1.51", "Ti 3.42 -2.00 0.03", "S 3.55 2.05 -1.51", "S -5.08 -2.94 1.46", "Ti -5.19 0.98 0.06", "S -3.33 0.05 1.34", "S -5.16 -0.98 -1.36", "Ti -1.75 -4.98 0.06", "Ti -3.41 -1.97 0.00", "S -1.61 -2.91 1.33", "S -3.43 -3.97 -1.36"], "top_of_the_path": ["Ni -1.68 -0.32 -0.06", "Ti -2.49 1.80 0.87", "S -1.70 -1.37 -1.93", "Ti -3.48 4.26 0.07", "S -1.76 3.60 2.04", "S -3.37 2.14 -1.23", "Ti 0.01 -2.26 -0.58", "S 1.59 -2.85 1.16", "S 0.03 -4.22 -1.71", "Ti 1.96 1.04 0.04", "S 3.43 -0.06 1.41", "S 1.73 -0.83 -1.48", "Ti -0.04 4.01 0.41", "S 1.81 2.92 1.57", "S -0.39 1.44 -0.25", "Ti 3.40 -1.97 -0.16", "S 3.43 2.01 -1.38", "S -5.06 -2.98 1.21", "Ti -5.17 0.91 -0.16", "S -3.38 -0.24 1.34", "S -5.12 -0.97 -1.60", "Ti -1.71 -5.03 -0.11", "Ti -3.36 -2.12 -0.41", "S -1.59 -2.92 1.08", "S -3.42 -4.19 -1.62"]}, "run_times": ["relaxation with r²SCAN+rVV10 in our DFT code (3 atoms): 6 s on 8 vCPUs (AMD EPYC).", "starting structures, relaxed by the learned potential PET-MAD-S 1.6 (47 atoms): 35 s on 4 vCPUs (AMD EPYC).", "r²SCAN+rVV10 relaxations in our DFT code, with searches for lower electronic states, 26 runs (47 to 48 atoms): 149 to 1,704 s each on 16 vCPUs (AMD EPYC, Intel Xeon).", "a search for resting places and paths, by the learned potential PET-MAD-S 1.6 (48 atoms): 773 s on 8 vCPUs (Intel Xeon).", "r²SCAN+rVV10 climbing elastic band in our DFT code, with a search for lower electronic states at its top, 4 runs (48 atoms): 1,435 to 2,738 s each on 16 vCPUs (AMD EPYC).", "single points in our DFT code, with searches for lower electronic states, by r²SCAN+rVV10, rev-vdW-DF2, RPBE, 5 runs (1 to 48 atoms): 107 to 1,058 s each on 16 vCPUs (AMD EPYC).", "HSE06+rVV10 single point in our DFT code, started from r²SCAN+rVV10's, with searches for lower electronic states, 5 runs (1 to 48 atoms): 30 to 158 s each on one H200.", "single points in our DFT code, with searches for lower electronic states, by r²SCAN+rVV10 (47 atoms): 296 s on 16 vCPUs (AMD EPYC).", "r²SCAN+rVV10 relaxation of the solid metal in our DFT code (1 atoms): 8 s on 8 vCPUs (AMD EPYC)."]}